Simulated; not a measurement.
{"what": "Modifying a surface, as before an etch: added N, on bare W(110)", "coverage": "6 N atoms in the cell, which is 7.1 per nm², or 1/2 for each (1×1) cell of the unreconstructed face", "series": "The coverage changes, through 1, 3, 4, 6, 9 and 12 in the cell.", "method": "Plane-wave PAW DFT in our DFT code, with a smooth cutoff centred on 570 eV, a shifted 4×4 mesh, a dipole correction, and Gaussian smearing of 0.2 eV, extrapolated to zero. Slabs and gases were relaxed in r²SCAN+rVV10. RPBE and rev-vdW-DF2 are single points on the r²SCAN+rVV10 structures and lattice, and of those only rev-vdW-DF2 has dispersion. The cell keeps the untreated lattice, so a modified layer can be strained. Energies have no zero-point, thermal or spin–orbit terms, and none is a barrier. Each slab's energy had a search for lower electronic states, spin-polarised ones included. Each gas is the lowest of a few shapes, in each functional's own lowest spin, which needn't be the measured ground state.", "starting_surface": "W₆₀, over 84.8 Å². The slab was cut from the bulk crystal, with 5 atomic layers. The lowest 2 are held at the bulk's places.", "search": "Basin hopping with short anneals, on the learned potentials PET-MAD-XS and PET-MAD-S (1.6), which have no spin, tried 10,150 structures, with the added atoms on the surface, in its bonds and beneath it. The lowest structures at a neighbouring coverage (after a further search) and with other added elements were also tried here, first on a learned potential. The surface's own atoms could move, but none was added or lost. A structure didn't count if a molecule had come off, if two like added atoms had bonded, if one lay among the held atoms, or if it stood over 6 Å above the starting top. DFT calculated 17 of them and relaxed 16, with PET-MAD-S choosing the optimiser's steps. DFT ranked them without spin, apart from the few that had a search for lower states. The lowest in this cell needn't be the real surface's form, nor one that it can reach.", "known_errors": "This kind's check against measurements passed for structures, and missed for energies and levels. In r²SCAN+rVV10, 25 bond lengths of adatoms on metals, Si and Ge were off by a mean 1.3% (0.03 Å), and the commonest site was right in all 30 layers, though for I on Ni(100) the lowest structure was a rebuilt one, and not the measured overlayer. It overbound H, O, Cl and I on metals by a mean 12% of the bond to the free atom (0.41 eV in 14 cases, against a mark of 8%), and by 28% in the four with a halogen. On those 14, rev-vdW-DF2 erred by 12% and RPBE by 5%. They take the lowest calculated coverage, which can be below the measured one. In r²SCAN+rVV10, eight changes of a work function, ionisation energy or electron affinity were off by a mean 38% (0.51 eV, against a mark of 25%), and 11 of 12 measured signs were right. The largest error was 87% (2.6 eV), for O on diamond, where the search found a rebuilt layer that the real surface needn't have. Against nine measured enthalpies of reactions among main-group gases, the bare electronic energies were off by a mean 2% (0.16 eV) in r²SCAN+rVV10, 8% in RPBE, 5% in rev-vdW-DF2 and 2% in HSE06. Against four of tungsten's fluorides, which also lack spin–orbit coupling, r²SCAN+rVV10 overbound by a mean 7% (0.9 eV). Removal energies haven't been checked against measurements, and aren't etch rates. They can jump by several eV between coverages, with how well the hole heals. Of about 1,600 whose remaining atoms another calculation also reached, a fifth were over 10% lower with the rest in its lowest known form. RPBE's removal energies can be far below the others'. In one test each on Si, TiN and HfO₂, relaxing the slabs in RPBE at its own volume raised them by 1, 5 and 19% (up to 0.65 eV), which closed under a fifth of that difference. A second search, twice as hard and from another seed, ended over 0.05 eV a cell above or below the first in 3 of 78 plain overlayers, and in 33 of 76 rebuilt layers. Those 33 differed by a median 3% of the mean reaction energy (0.04 eV), and four by over 10%. On the same structures and one k-point, VASP differed from our DFT code by a mean 0.7% in both 173 reaction energies (0.01 eV) and 100 removal energies (0.03 eV).", "lowest_structure_in_r²SCAN+rVV10": "The added atoms lie on the surface, and break none of its back bonds.", "reaction_energies_eV (negative is downhill)": [{"reaction": "1/2 N₂(g) → N(surface)", "mean_from_the_starting_surface": {"r²SCAN+rVV10": -2.02, "RPBE": -1.39, "rev-vdW-DF2": -1.85}, "methods_on_its_sign": "they agree", "mean_from_4_to_6_in_the_cell": {"r²SCAN+rVV10": -1.71, "RPBE": -1.07, "rev-vdW-DF2": -1.58}}, {"reaction": "N(g) → N(surface)", "mean_from_the_starting_surface": {"r²SCAN+rVV10": -6.82, "RPBE": -6.45, "rev-vdW-DF2": -7.01}, "methods_on_its_sign": "they agree"}, {"reaction": "NH₃(g) → N(surface) + 3/2 H₂(g)", "mean_from_the_starting_surface": {"r²SCAN+rVV10": -1.03, "RPBE": -0.59, "rev-vdW-DF2": -1.01}, "methods_on_its_sign": "they agree"}], "taking_off_an_atom": {"about": "The energy to take one atom of the surface into the gas, alone or with ligands from within 5 Å. PET-MAD-S ranked up to 12 unlike atoms that have enough within that reach, mostly with only their own and the nearest others, and DFT relaxed what the easiest of those left behind. That had no further search, so each value is an upper bound on its reaction's energy in this cell. A lone atom was taken from a modified site. Bonds and moves are net changes, since a like atom can drop into the hole. Only these products were tried.", "from_this_surface": [{"leaves_as": "W(g)", "its_unpaired_electrons_in_r²SCAN+rVV10": 6, "energy_eV": {"r²SCAN+rVV10": 8.32, "RPBE": 7.42, "rev-vdW-DF2": 8.63}, "methods_on_the_sign": "they agree", "bonds_cut": {"W–W": 6, "W–N": 2}, "net_bonds_gained_by_the_rest": {"W–N": 2}, "atoms_tried": 12, "largest_move_of_the_rest_Å": 1.09}], "from_the_starting_surface": [{"leaves_as": "W(g)", "its_unpaired_electrons_in_r²SCAN+rVV10": 6, "energy_eV": {"r²SCAN+rVV10": 10.45, "RPBE": 9.5, "rev-vdW-DF2": 10.59}, "methods_on_the_sign": "they agree", "bonds_cut": {"W–W": 6}, "atoms_tried": 1, "largest_move_of_the_rest_Å": 0.06}]}, "the_modified_layer": {"about": "All in r²SCAN+rVV10, as means over each group. For the surface's own atoms, two numbers are the values before and after the modification. Bonds are judged by distance. A back bond joins two of the starting surface's atoms, other than H and terminal groups, and counts as broken once it's 25% longer or another atom has gone into it. ICOHP (more negative for a stronger covalent bond, and not a bond energy) and the bond order ICOBI come from our DFT code's own, still provisional projection, and compare only between bonds of the same elements. Bader's charges are left out where their basins are in doubt. Löwdin's depend on the projection, and show only trends.", "added_atoms": [{"atoms": "3 N, bonded to 3 W", "height_over_those_Å": 1.09, "Bader_charge_e": -1.34, "Löwdin_charge_e": -0.67, "N–W": {"length_Å": 1.981, "range_Å": [1.94, 2.05], "ICOHP_eV": -5.82, "ICOBI": 0.8}}, {"atoms": "2 N, bonded to 3 W", "height_over_those_Å": 1.05, "Bader_charge_e": -1.33, "Löwdin_charge_e": -0.69, "N–W": {"length_Å": 2.001, "range_Å": [1.92, 2.09], "ICOHP_eV": -5.62, "ICOBI": 0.78}}, {"atoms": "1 N, bonded to 4 W", "height_over_those_Å": 0.85, "Bader_charge_e": -1.43, "Löwdin_charge_e": -0.74, "N–W": {"length_Å": 2.101, "range_Å": [1.98, 2.29], "ICOHP_eV": -4.42, "ICOBI": 0.59}}], "lowest_and_highest_added_atom_over_the_starting_top_Å": [0.96, 1.19], "mean_distance_to_the_nearest_like_added_atom_Å": {"N": 3.08}, "the_surface's_atoms": [{"atoms": "5 W, bonded to 1 N of the added atoms", "rise_Å": 0.01, "Bader_charge_e": [-0.07, 0.4], "change_of_Löwdin_charge_e": 0.24, "back_bonds_an_atom": {"before": 6.0, "kept": 6.0, "new": {"W": 0.2}}, "kept_back_bonds": {"to": "W", "length_Å": [2.717, 2.715], "ICOHP_eV": [-2.6, -2.39], "ICOBI": [0.621, 0.525]}}, {"atoms": "7 W, bonded to 2 N of the added atoms", "rise_Å": 0.12, "Bader_charge_e": [-0.07, 0.78], "change_of_Löwdin_charge_e": 0.43, "back_bonds_an_atom": {"before": 6.0, "kept": 6.0, "new": {"W": 0.4}}, "kept_back_bonds": {"to": "W", "length_Å": [2.717, 2.768], "ICOHP_eV": [-2.6, -2.01], "ICOBI": [0.621, 0.429]}}], "broken_back_bonds_in_the_cell": 0}, "levels_eV": {"work_function_before_and_after": {"r²SCAN+rVV10": [4.93, 5.37], "RPBE": [4.64, 5.08], "rev-vdW-DF2": [5.0, 5.48]}, "its_change": {"r²SCAN+rVV10": 0.43, "RPBE": 0.44, "rev-vdW-DF2": 0.48}}, "other_structures": {"others_that_r²SCAN+rVV10_relaxed_to_within_0.01_to_0.2_eV_a_cell": 7, "some_with_other_sites_or_bonds (which needn't be the next lowest)": [{"r²SCAN+rVV10_energy_above_this_one_eV_a_cell": 0.06, "added_atoms": "6 N bonded to 3 W. Broken bonds of the surface's own: 0."}, {"r²SCAN+rVV10_energy_above_this_one_eV_a_cell": 1.11, "added_atoms": "3 N bonded to 3 W; 3 N bonded to 4 W. Broken bonds of the surface's own: 2."}]}, "structure": {"about": "Relaxed in r²SCAN+rVV10, in Cartesian Å, and without its 36 deepest atoms.", "cell": [[10.485, 0.0, 0.0], [-3.813, 8.088, 0.0], [0.0, 0.0, 28.0]], "added": ["N 5.47 3.41 12.06", "N 6.80 7.37 12.06", "N 1.64 7.61 12.03", "N 7.98 1.81 12.02", "N 1.24 4.69 12.01", "N 2.82 1.36 11.83"], "others": ["W 6.72 0.62 11.03", "W 1.22 0.53 11.02", "W 1.94 3.14 11.00", "W 7.13 3.43 11.00", "W 2.32 5.98 10.99", "W 4.45 2.15 10.97", "W -0.02 7.58 10.94", "W -0.42 4.69 10.92", "W 5.23 7.35 10.92", "W -2.77 5.97 10.87", "W 9.49 2.08 10.87", "W 4.71 4.83 10.84", "W 3.34 4.03 8.76", "W 0.94 5.40 8.73", "W -1.45 6.75 8.73", "W 5.22 0.02 8.72", "W 0.53 2.69 8.72", "W 5.76 2.70 8.71", "W 6.19 5.40 8.71", "W 6.65 8.08 8.69", "W 3.76 6.77 8.68", "W 2.86 1.34 8.68", "W 8.12 1.36 8.68", "W -1.89 4.04 8.68"]}, "run_times": ["r²SCAN+rVV10 relaxation of the starting surface in our DFT code, with other functionals' single points (60 atoms): 1,754 s on 16 vCPUs (AMD EPYC).", "r²SCAN+rVV10 relaxations of a gas in our DFT code, with other functionals' single points, 5 runs (1 to 4 atoms): 29 to 565 s each on 8 vCPUs (AMD EPYC, Intel Xeon).", "relaxations with the treatment undone, on the learned potential PET-MAD-S (1.6): 23 s on 32 vCPUs (Intel Xeon).", "r²SCAN+rVV10 relaxations of the surfaces that products leave behind, in our DFT code, with other functionals' single points, 2 runs (59 to 65 atoms): 633 to 1,517 s each on 32 vCPUs (AMD EPYC).", "basin hopping on the learned potentials PET-MAD-XS and PET-MAD-S (1.6), 3 runs (66 atoms): 636 to 1,165 s each on 16 vCPUs (AMD EPYC, Intel Xeon).", "r²SCAN+rVV10 relaxations of a coverage's candidates in our DFT code, with other functionals' single points, 2 runs (66 atoms): 1,650 to 12,207 s each on 32 vCPUs (Intel Xeon, Intel Xeon 6975P-C).", "relaxations with a learned potential, and not DFT (66 atoms): 1 s on one shared H100."]}